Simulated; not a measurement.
{"material": "amorphous Al₄₄Ta₄₀Zr₁₆ oxide", "family": "optical oxide films and glasses", "design": {"base": "Al", "second": "Ta", "second_percent": 40, "third": "Zr", "third_percent": 16, "fourth": null, "fourth_percent": 0}, "nominal_atomic_percent": {"Al": 14.77, "O": 66.44, "Ta": 13.42, "Zr": 5.37}, "method": "One cell of this glass, which learned potentials quenched from the melt and DFT then relaxed. One cell's values scatter about the glass's. Springs kept the hot anions from pairing. So fast a quench leaves more disorder than a real glass has, and the composition may really crystallise or unmix. VASP then calculated the cells in r²SCAN+rVV10 at one k-point, without spin. A cell counts as relaxed if no force is over 0.15 eV/Å. A learned potential proposes how the ions follow a strain or a field, and directions in which it slides are pinned. That can leave one cell's modulus a fifth too high. The moduli are Voigt's averages, an upper bound. Neighbours are counted within 1.32 times the cation's usual distance to its three nearest anions, and their means are over the cations. The mean bond length averages each kind of bond's median. The formation energy is from the elements' crystals and molecules, whose runs had their own cutoff and k-meshes, with no correction. The electrons' responses are plain r²SCAN's. The spectrum is of independent electrons on a finer mesh, with the empty bands raised by HSE06's shift. Tauc's line is fitted where α is 30,000 to 200,000 per cm, and no gap is given where it ends well below the cells' lowest transitions. The index is at 633 nm, from ε∞ in a finite field, with that spectrum's dispersion.", "check_against_measurements": {"summary": "Against measurements on dense films and bulk glasses of oxides and oxynitrides, this method's mean error, and its root-mean-square error in a change, were: density 1% low and 5% (45 cases); Young's modulus 18% low and 21% (29 cases); index 1% high and 3% (34 cases); dielectric constant κ 3% low and 37% (76 cases); Tauc gap 13% low and 23% (31 cases, and 1 with no value). Over amorphous materials of all sorts, they were 1% high and 2% for 50 bond lengths, and 1% high and 13% for 53 coordination numbers. No formation energy or thermal conductivity was compared.", "properties": {"density": {"bar": "met", "least_change_taken_as_resolved": "12%"}, "Young's modulus": {"bar": "missed, with an error in a change of 21% (23% among films), against a bar of 11% and 64% for predicting no change", "least_change_taken_as_resolved": "26%"}, "refractive index": {"bar": "missed, with an error in a change of 4.1% among films, against a bar of 3.5% and 19% for predicting no change", "least_change_taken_as_resolved": "7%"}, "dielectric constant κ": {"bar": "missed, with an error in a change of 37% (45% among films), against a bar of 15% and 90% for predicting no change", "least_change_taken_as_resolved": "57%"}, "Tauc gap": {"bar": "missed, with an error in a change of 23%, against a bar of 9% and 39% for predicting no change", "least_change_taken_as_resolved": "26%"}, "mean bond length": {"bar": "missed, with an error in a change of 2.7% among films, against a bar of 2% and 22% for predicting no change", "least_change_taken_as_resolved": "4%"}, "mean coordination number": {"bar": "missed, with an error in a change of 13% (15% among films), against a bar of 10% and 69% for predicting no change", "least_change_taken_as_resolved": "17%"}}}, "atoms_in_the_cell": {"Al": 15, "O": 67, "Ta": 13, "Zr": 6}, "density_g_per_cm3": 5.87, "youngs_modulus_gpa": 114.796, "mean_coordination": 5.294, "mean_bond_length_angstrom": 1.953, "formation_energy_ev_per_atom": -3.201, "static_dielectric_constant": 15.524, "refractive_index": 1.978, "tauc_gap_ev": 4.859, "bulk_modulus_gpa": 94.468, "shear_modulus_gpa": 44.238, "electronic_dielectric_constant": 3.789, "hse06_gap_between_levels_at_gamma_ev": 4.755, "failures": [], "structure_from_the_learned_potential": {"cubic_cell_side_angstrom": 10.766, "positions_angstrom": {"Al": [[4.179, 0.35, 5.797], [2.289, 10.75, 8.589], [2.786, 5.227, 2.931], [2.159, 2.216, 3.714], [6.743, 5.895, 7.198], [2.3, 7.154, 5.353], [10.253, 1.93, 5.107], [9.289, 1.917, 0.934], [6.478, 2.019, 7.136], [9.108, 9.963, 5.387], [7.837, 8.902, 8.264], [7.557, 3.956, 5.153], [6.532, 10.079, 5.706], [3.308, 2.941, 9.192], [2.081, 1.899, 6.687]], "O": [[0.975, 1.392, 8.096], [10.704, 7.816, 0.654], [8.187, 8.037, 2.484], [7.686, 5.624, 5.746], [7.06, 6.829, 0.124], [3.735, 9.561, 8.962], [5.562, 1.694, 8.569], [1.916, 4.014, 9.511], [3.651, 8.89, 2.186], [8.685, 9.275, 0.557], [2.492, 0.923, 2.497], [0.54, 1.425, 3.791], [10.266, 6.163, 7.04], [4.414, 10.226, 4.29], [0.414, 4.291, 0.72], [3.215, 1.954, 5.115], [1.27, 9.076, 3.336], [1.029, 9.524, 9.007], [3.191, 1.222, 9.53], [3.915, 4.921, 1.616], [9.138, 5.81, 2.105], [9.521, 0.183, 9.287], [8.15, 1.996, 7.564], [9.456, 8.399, 8.956], [9.606, 2.685, 10.078], [4.975, 5.826, 6.864], [7.907, 0.955, 1.479], [9.748, 10.235, 3.164], [9.143, 8.228, 5.075], [1.384, 9.667, 0.89], [3.242, 3.086, 7.401], [1.675, 3.812, 3.169], [6.381, 4.19, 0.81], [2.735, 7.188, 0.344], [5.872, 1.026, 5.836], [6.37, 8.419, 4.939], [6.16, 3.532, 6.23], [10.358, 3.739, 7.911], [0.869, 2.864, 5.813], [5.126, 9.8, 6.862], [2.951, 6.967, 3.593], [10.022, 0.543, 6.088], [10.507, 0.58, 0.87], [2.772, 0.262, 6.873], [4.115, 4.502, 4.051], [1.108, 8.154, 6.091], [2.703, 7.163, 8.004], [6.068, 9.613, 2.493], [7.045, 4.911, 8.626], [4.842, 6.746, 9.471], [5.116, 0.347, 0.449], [5.754, 6.761, 3.215], [1.977, 5.394, 5.826], [4.407, 4.274, 9.663], [9.148, 3.259, 5.345], [6.769, 7.564, 7.714], [3.908, 7.843, 5.603], [4.955, 2.192, 2.554], [6.64, 9.763, 9.254], [7.708, 10.543, 4.337], [10.352, 5.273, 4.368], [9.644, 2.989, 2.297], [7.948, 9.854, 6.789], [0.831, 6.226, 9.321], [1.21, 6.117, 2.302], [9.272, 5.686, 10.248], [6.911, 4.131, 3.571]], "Ta": [[0.717, 10.659, 2.531], [5.404, 3.973, 2.441], [4.719, 8.172, 3.76], [8.804, 7.164, 0.77], [5.13, 0.058, 9.415], [1.877, 7.893, 1.816], [10.437, 9.644, 10.456], [10.674, 4.575, 9.704], [7.895, 10.086, 2.386], [10.576, 4.602, 2.489], [6.047, 5.364, 10.092], [0.104, 4.737, 6.07], [9.811, 1.74, 8.325]], "Zr": [[4.425, 0.19, 2.29], [4.593, 8.001, 7.642], [7.805, 7.133, 4.271], [0.559, 7.731, 7.896], [2.908, 5.907, 9.635], [4.182, 4.232, 6.009]]}}, "structure_relaxed_by_dft": {"cubic_cell_side_angstrom": 10.737, "positions_angstrom": {"Al": [[4.173, 0.346, 5.783], [2.278, 10.71, 8.566], [2.762, 5.218, 2.907], [2.175, 2.219, 3.694], [6.734, 5.876, 7.186], [2.3, 7.135, 5.325], [10.234, 1.935, 5.084], [9.238, 1.918, 0.924], [6.437, 2.026, 7.121], [9.093, 9.948, 5.326], [7.829, 8.874, 8.241], [7.533, 3.941, 5.157], [6.513, 10.036, 5.691], [3.305, 2.917, 9.181], [2.075, 1.892, 6.672]], "O": [[0.973, 1.375, 8.075], [10.69, 7.814, 0.674], [8.19, 8.043, 2.469], [7.683, 5.602, 5.744], [7.018, 6.83, 0.135], [3.719, 9.518, 8.937], [5.515, 1.706, 8.547], [1.904, 3.977, 9.491], [3.641, 8.871, 2.192], [8.661, 9.268, 0.547], [2.491, 0.923, 2.482], [0.565, 1.428, 3.798], [10.228, 6.145, 7.043], [4.429, 10.186, 4.286], [0.405, 4.267, 0.729], [3.213, 1.948, 5.101], [1.247, 9.057, 3.325], [1.021, 9.492, 8.977], [3.174, 1.198, 9.523], [3.896, 4.922, 1.585], [9.086, 5.807, 2.104], [9.483, 0.172, 9.247], [8.105, 2.0, 7.531], [9.424, 8.353, 8.969], [9.573, 2.668, 10.044], [4.97, 5.817, 6.849], [7.864, 0.953, 1.461], [9.709, 10.264, 3.219], [9.138, 8.205, 5.033], [1.398, 9.668, 0.877], [3.228, 3.077, 7.392], [1.655, 3.808, 3.164], [6.391, 4.17, 0.819], [2.743, 7.188, 0.341], [5.856, 1.024, 5.825], [6.374, 8.369, 4.917], [6.127, 3.536, 6.219], [10.317, 3.718, 7.881], [0.872, 2.869, 5.805], [5.116, 9.768, 6.848], [2.938, 6.95, 3.566], [9.987, 0.563, 6.083], [10.462, 0.582, 0.875], [2.769, 0.257, 6.855], [4.089, 4.5, 4.033], [1.112, 8.138, 6.071], [2.698, 7.122, 7.972], [6.046, 9.552, 2.484], [7.04, 4.885, 8.608], [4.826, 6.718, 9.446], [5.123, 0.332, 0.459], [5.764, 6.697, 3.184], [1.975, 5.377, 5.803], [4.404, 4.245, 9.635], [9.144, 3.275, 5.323], [6.759, 7.54, 7.706], [3.908, 7.816, 5.573], [4.922, 2.206, 2.559], [6.63, 9.742, 9.22], [7.654, 10.529, 4.326], [10.305, 5.32, 4.358], [9.591, 2.976, 2.3], [7.949, 9.809, 6.756], [0.841, 6.204, 9.311], [1.19, 6.103, 2.287], [9.251, 5.677, 10.231], [6.9, 4.119, 3.574]], "Ta": [[0.721, 10.648, 2.524], [5.392, 3.991, 2.445], [4.735, 8.131, 3.732], [8.771, 7.159, 0.743], [5.111, 0.054, 9.388], [1.865, 7.88, 1.799], [10.413, 9.628, 10.434], [10.648, 4.546, 9.679], [7.875, 10.059, 2.387], [10.528, 4.593, 2.491], [6.037, 5.341, 10.074], [0.08, 4.726, 6.048], [9.774, 1.72, 8.271]], "Zr": [[4.435, 0.193, 2.297], [4.588, 7.966, 7.621], [7.827, 7.078, 4.235], [0.574, 7.701, 7.879], [2.906, 5.875, 9.622], [4.142, 4.238, 6.0]]}}, "run_times": ["melt and quench on the learned potential PET-MAD-S 1.6 (with VASP's single points, to correct its pressure), 6 runs (98 to 101 atoms): 6,152 to 7,685 s each on 4 vCPUs (AMD EPYC).", "r²SCAN+rVV10 relaxation in VASP, 6 runs (98 to 101 atoms): 234 to 917 s each on 16 vCPUs (AMD EPYC, Intel Xeon).", "r²SCAN response to a field in VASP, 4 runs (98 to 101 atoms): 1,169 to 2,293 s each on 16 vCPUs (AMD EPYC).", "r²SCAN+rVV10 force constants in VASP, 4 runs (98 to 101 atoms): 751 to 1,183 s each on 16 vCPUs (AMD EPYC).", "r²SCAN+rVV10 elastic constants in VASP, 6 runs (98 to 101 atoms): 680 to 1,269 s each on 16 vCPUs (AMD EPYC).", "HSE06 levels in VASP, 4 runs (98 to 101 atoms): 196 to 215 s each on 16 vCPUs (AMD EPYC).", "r²SCAN optical spectrum in VASP, 4 runs (98 to 101 atoms): 619 to 882 s each on 16 vCPUs (AMD EPYC)."]}